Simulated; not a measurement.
{"material": "amorphous SiO₂/largely crystalline HfO₂ with an oxide layer of 75% Sr and 25% Nd", "family": "dipole layers between amorphous silica and largely crystalline hafnia", "design": {"dopant": "Nd", "codopant": "Sr", "share": 75}, "added_cations_1e14_per_cm2": {"Nd": 1.81, "Sr": 5.44}, "method": "Learned potentials made this structure. NEP89 quenched the two films, and PET-MAD relaxed them, and then, with every mass set to 25 u, melted the middle of the stack at 5000 K, held it at 3200 K for 4.5 ps, cooled it to 1400 K in 9 ps and then to 100 K, and relaxed it. r²SCAN in our DFT code at 500 eV (PAW, Γ point, dipole correction) then relaxed it for up to 12 steps, towards 0.12 eV/Å. Atoms tagged 0 stayed where the potentials put them, and those tagged 2 moved as one body. The undoped stacks' and crystalline oxides' values were calculated beforehand in our DFT code, with the same PAW files. A threshold shift is the vacuum step of a blank, which is the same stack with a layer of HfO₂, less this stack's. The learned potential is poor for open 4f shells, so it melted La in place of Nd, and only the DFT relaxation tells the two apart. There Nd is trivalent, with its 4f electrons held in the core, so their levels are left out of the gap.", "check_against_measurements": "This method missed its check: for six elements, differences between mean shifts were 0.32 V off, where 0.25 was allowed and predicting no change gives 0.44. That supports a large change's direction, and not its size. The other quantities are unchecked. No measured shift was compared for Nd. Measured with Sr alone, in other stacks: the most negative of five caps of unknown dose (Kirsch et al., Applied Physics Letters, 2008), whose shifts were 0.25 to 0.6 V in size (Sivasubramani et al., VLSI Symposium 2007).", "limits": "There is no silicon channel, gate metal or fixed charge, and the layer was put at the interface by hand. The potentials have no explicit long-range electrostatics. PET-MAD's energies favour large dipoles more than r²SCAN's do, so it probably exaggerates differences between layers. The slab's free faces can set its gap. The melt's height is fixed by an assumed volume for each oxide, which the added thickness mostly repeats.", "note": "This is one small glass. Its step scatters from glass to glass by 0.6 to 1.2 V, depending on the layer, so only the mean of many is a prediction. A state's shares are as our DFT code divides it among the atoms, and another division would give other shares.", "caution": "Some of these results are doubtful; see the notes after them.", "zero_of_the_shifts": "The blank only adds HfO₂ to HfO₂, which should shift nothing, yet its vacuum step lies 0.26 ± 0.05 V from that of the stack with no layer, for an unknown cause. So the zero of these shifts is unsure by about that much, and those from the blank were mostly more negative than the measured ones.", "threshold_shift_of_all_cells_V": {"mean": -0.955, "standard_error": 0.083, "cells": 128, "mean_from_the_stack_with_no_layer": -0.69}, "r2SCAN": {"vacuum_step_hafnia_less_silica_eV": -2.078, "slab_gap_eV": 2.843, "highest_filled_state_shares": {"Si": 0.03, "O": 0.95, "Hf": 0.0, "Sr": 0.02, "Nd": 0.0}, "lowest_empty_state_shares": {"Si": 0.01, "O": 0.41, "Hf": 0.53, "Sr": 0.04, "Nd": 0.01}, "threshold_shift_V": 0.55, "largest_force_left_eV_per_angstrom": 0.089, "dopants": {"Nd": {"effective_coordination_number": 5.91, "oxygen_bond_angstrom": 2.399, "share_of_its_oxygens_on_Si": 0.82, "share_of_its_oxygens_on_Hf": 0.36}, "Sr": {"effective_coordination_number": 4.48, "oxygen_bond_angstrom": 2.505, "share_of_its_oxygens_on_Si": 0.74, "share_of_its_oxygens_on_Hf": 0.35}}, "Si_O_Si_bridges": 38, "oxygens_on_one_Si": 20, "O_O_bonds": 0}, "structure_from_the_learned_potentials": {"cell_angstrom": [10.5, 10.5, 29.0], "elements": "Si O O O O O O O O O Si O Si O O Si Si Si O O O O Si O O O O O Si O O Si O O O Si Si O O O O O O O O Si O Si O O Si Si Si O Si Si Si Si O O Si O O Si O O O Si O O Si O O O Hf Hf Hf O O Hf Hf O O O O Hf O O O Hf O O Hf O O O Hf O O Hf Hf Hf O Hf O O O O Hf O Hf O O O Hf Hf O O O O Hf O Hf O Hf O O O O Hf O O O O O O O Hf O O O O Hf Hf O Sr O O Sr Sr Sr O O O Nd O O Sr Sr Nd O", "tags": "10111111100010110000100100100100111111000100100010111111100011001100011121121111111122221112121212122121122122222111212221212212122211211121122211111111111111111", "positions_angstrom": [[5.246, 5.873, 12.017], [1.604, 3.578, 8.501], [8.89, 1.729, 9.476], [1.279, 5.034, 12.17], [9.149, 5.543, 11.791], [8.198, 9.744, 9.796], [6.978, 9.802, 12.305], [4.3, 5.789, 10.644], [5.22, 0.22, 10.582], [5.848, 6.997, 8.863], [1.526, 3.075, 6.968], [8.261, 9.441, 5.236], [9.849, 1.631, 10.75], [1.726, 1.472, 6.902], [8.862, 8.206, 11.806], [7.766, 6.228, 16.427], [8.939, 3.014, 5.882], [4.393, 4.19, 6.91], [9.164, 0.213, 7.359], [5.529, 4.785, 5.851], [2.743, 9.975, 9.842], [5.599, 0.946, 6.065], [9.341, 0.075, 5.742], [4.832, 7.829, 18.919], [7.541, 5.536, 7.421], [2.897, 3.779, 6.304], [4.501, 9.803, 13.058], [0.413, 10.182, 5.48], [8.28, 0.438, 8.68], [1.791, 10.102, 12.424], [4.138, 5.215, 8.142], [7.196, 8.347, 5.868], [7.655, 7.569, 15.542], [6.709, 6.615, 11.811], [10.083, 3.08, 11.385], [1.985, 0.397, 11.046], [1.914, 8.548, 8.988], [5.461, 4.418, 12.7], [1.435, 9.415, 7.72], [3.192, 10.084, 5.832], [8.231, 4.339, 5.179], [0.671, 0.875, 10.256], [5.116, 2.912, 7.605], [6.744, 0.899, 8.395], [8.318, 6.767, 9.66], [7.1, 5.345, 5.861], [7.702, 2.66, 6.906], [7.386, 6.855, 8.364], [4.445, 8.222, 10.244], [7.171, 6.848, 5.181], [10.29, 4.463, 12.306], [4.314, 6.638, 9.144], [5.572, 0.139, 12.176], [4.357, 6.643, 13.162], [4.416, 9.698, 9.637], [8.263, 6.766, 11.269], [8.344, 9.702, 11.418], [1.708, 10.411, 6.464], [7.702, 8.119, 7.398], [9.097, 1.572, 5.091], [2.646, 6.857, 16.406], [5.047, 9.507, 16.675], [4.488, 10.1, 8.061], [6.295, 1.896, 7.203], [1.02, 8.024, 10.15], [2.872, 8.328, 15.683], [5.653, 8.899, 5.886], [4.717, 10.113, 6.452], [10.487, 3.394, 6.393], [5.594, 1.583, 12.86], [3.41, 9.582, 16.568], [3.002, 7.436, 8.471], [4.761, 5.961, 23.909], [1.104, 6.165, 20.226], [5.007, 5.734, 18.499], [6.2, 9.464, 22.382], [10.286, 2.415, 18.759], [2.876, 9.456, 18.102], [6.694, 0.822, 18.087], [7.812, 0.924, 19.83], [2.861, 7.913, 19.795], [4.186, 6.266, 16.634], [6.509, 2.41, 20.32], [6.139, 4.087, 18.377], [2.32, 5.963, 23.858], [0.95, 2.463, 22.377], [10.012, 9.462, 23.909], [5.085, 0.714, 22.091], [3.584, 5.917, 19.931], [3.25, 2.297, 17.066], [9.354, 5.962, 16.827], [10.334, 7.713, 22.094], [5.144, 9.921, 18.732], [5.086, 7.712, 22.096], [7.106, 4.808, 15.834], [10.336, 4.214, 22.093], [10.323, 6.444, 18.561], [2.32, 2.463, 23.85], [6.8, 9.482, 20.019], [8.866, 4.211, 23.486], [6.203, 2.462, 22.387], [7.631, 4.088, 19.785], [10.012, 5.962, 23.909], [7.566, 7.468, 19.678], [5.014, 2.754, 16.066], [5.086, 4.211, 22.095], [2.361, 0.71, 21.895], [0.582, 4.358, 18.404], [0.951, 5.964, 22.383], [2.32, 9.466, 23.856], [3.613, 4.21, 23.483], [7.571, 2.465, 23.865], [7.614, 4.208, 21.902], [8.577, 3.311, 17.982], [2.164, 4.44, 19.745], [6.908, 2.813, 16.822], [7.613, 0.718, 21.902], [9.37, 0.624, 18.573], [7.612, 7.712, 21.901], [4.761, 9.462, 23.906], [3.614, 0.711, 23.481], [1.382, 2.46, 20.252], [6.2, 5.961, 22.385], [9.137, 0.586, 11.843], [3.615, 7.711, 23.484], [7.57, 9.466, 23.856], [9.162, 8.098, 18.663], [2.363, 4.214, 21.896], [1.294, 9.375, 20.206], [8.865, 7.712, 23.485], [10.014, 2.461, 23.906], [10.334, 0.712, 22.091], [3.875, 9.667, 20.347], [6.929, 6.629, 17.841], [4.761, 2.46, 23.909], [1.497, 1.559, 17.946], [1.831, 7.01, 17.828], [2.358, 0.524, 19.719], [7.571, 5.964, 23.858], [9.077, 2.556, 20.343], [8.858, 5.794, 19.787], [2.363, 7.712, 21.9], [0.95, 9.463, 22.381], [8.866, 0.712, 23.485], [2.017, 5.907, 15.296], [7.527, 2.961, 13.397], [3.011, 0.476, 15.905], [9.744, 3.994, 13.737], [0.319, 4.245, 15.734], [5.673, 8.237, 14.416], [8.299, 9.99, 16.675], [2.498, 3.059, 15.301], [6.348, 5.859, 20.259], [4.037, 1.188, 18.679], [3.225, 1.205, 13.663], [3.382, 4.03, 18.186], [7.877, 1.722, 15.545], [2.091, 7.543, 12.232], [2.689, 3.879, 10.355], [4.148, 4.663, 14.737], [2.858, 1.701, 11.411]]}, "structure_after_r2SCAN": {"cell_angstrom": [10.5, 10.5, 29.0], "elements": "Si O O O O O O O O O Si O Si O O Si Si Si O O O O Si O O O O O Si O O Si O O O Si Si O O O O O O O O Si O Si O O Si Si Si O Si Si Si Si O O Si O O Si O O O Si O O Si O O O Hf Hf Hf O O Hf Hf O O O O Hf O O O Hf O O Hf O O O Hf O O Hf Hf Hf O Hf O O O O Hf O Hf O O O Hf Hf O O O O Hf O Hf O Hf O O O O Hf O O O O O O O Hf O O O O Hf Hf O Sr O O Sr Sr Sr O O O Nd O O Sr Sr Nd O", "tags": "10111111100010110000100100100100111111000100100010111111100011001100011121121111111122221112121212122121122122222111212221212212122211211121122211111111111111111", "positions_angstrom": [[5.337, 5.903, 11.975], [1.604, 3.578, 8.501], [8.878, 1.746, 9.456], [1.331, 5.088, 12.079], [9.181, 5.576, 11.781], [8.213, 9.754, 9.799], [7.02, 9.84, 12.306], [4.357, 5.793, 10.638], [5.245, 0.205, 10.562], [5.848, 6.997, 8.863], [1.526, 3.075, 6.968], [8.261, 9.441, 5.236], [9.871, 1.667, 10.7], [1.726, 1.472, 6.902], [8.917, 8.249, 11.802], [8.062, 6.359, 16.273], [8.939, 3.014, 5.882], [4.393, 4.19, 6.91], [9.164, 0.213, 7.359], [5.529, 4.785, 5.851], [2.748, 9.987, 9.84], [5.599, 0.946, 6.065], [9.341, 0.075, 5.742], [5.168, 7.947, 18.787], [7.541, 5.536, 7.421], [2.897, 3.779, 6.304], [4.532, 9.807, 13.032], [0.413, 10.182, 5.48], [8.28, 0.438, 8.68], [1.816, 10.179, 12.424], [4.138, 5.215, 8.142], [7.196, 8.347, 5.868], [7.943, 7.695, 15.384], [6.773, 6.682, 11.77], [10.107, 3.13, 11.296], [1.988, 0.433, 11.017], [1.9, 8.551, 8.993], [5.593, 4.452, 12.653], [1.435, 9.415, 7.72], [3.192, 10.084, 5.832], [8.231, 4.339, 5.179], [0.663, 0.861, 10.22], [5.116, 2.912, 7.605], [6.744, 0.899, 8.395], [8.353, 6.787, 9.636], [7.1, 5.345, 5.861], [7.702, 2.66, 6.906], [7.386, 6.855, 8.364], [4.426, 8.222, 10.244], [7.171, 6.848, 5.181], [10.354, 4.503, 12.229], [4.313, 6.646, 9.141], [5.594, 0.146, 12.151], [4.485, 6.671, 13.139], [4.41, 9.698, 9.631], [8.33, 6.813, 11.242], [8.387, 9.739, 11.412], [1.708, 10.411, 6.464], [7.702, 8.119, 7.398], [9.097, 1.572, 5.091], [2.933, 6.944, 16.266], [5.328, 9.588, 16.524], [4.488, 10.1, 8.061], [6.295, 1.896, 7.203], [1.021, 8.067, 10.181], [3.116, 8.422, 15.553], [5.653, 8.899, 5.886], [4.717, 10.113, 6.452], [10.487, 3.394, 6.393], [5.591, 1.602, 12.817], [3.696, 9.665, 16.424], [2.976, 7.416, 8.491], [5.1, 6.09, 23.753], [1.418, 6.294, 20.071], [5.321, 5.857, 18.348], [6.538, 9.594, 22.227], [10.595, 2.542, 18.615], [3.175, 9.551, 17.96], [7.005, 0.933, 17.933], [8.125, 1.048, 19.664], [3.191, 8.035, 19.651], [4.483, 6.38, 16.481], [6.833, 2.535, 20.162], [6.438, 4.205, 18.247], [2.658, 6.092, 23.702], [1.288, 2.593, 22.221], [10.35, 9.592, 23.753], [5.424, 0.843, 21.935], [3.897, 6.034, 19.77], [3.546, 2.388, 16.906], [9.649, 6.089, 16.675], [10.673, 7.843, 21.939], [5.462, 10.04, 18.572], [5.425, 7.842, 21.94], [7.38, 4.946, 15.707], [10.674, 4.343, 21.937], [10.62, 6.57, 18.412], [2.658, 2.593, 23.695], [7.119, 9.616, 19.877], [9.204, 4.341, 23.33], [6.541, 2.592, 22.232], [7.949, 4.222, 19.631], [10.35, 6.092, 23.753], [7.871, 7.597, 19.519], [5.302, 2.917, 15.944], [5.424, 4.341, 21.939], [2.7, 0.84, 21.74], [0.874, 4.489, 18.249], [1.289, 6.093, 22.227], [2.658, 9.596, 23.7], [3.952, 4.34, 23.327], [7.909, 2.595, 23.709], [7.952, 4.338, 21.746], [8.875, 3.431, 17.834], [2.472, 4.568, 19.573], [7.2, 2.962, 16.672], [7.952, 0.848, 21.746], [9.678, 0.758, 18.406], [7.951, 7.842, 21.745], [5.099, 9.592, 23.751], [3.952, 0.841, 23.325], [1.702, 2.59, 20.097], [6.538, 6.091, 22.229], [9.151, 0.647, 11.828], [3.953, 7.841, 23.328], [7.909, 9.596, 23.7], [9.456, 8.228, 18.508], [2.702, 4.344, 21.741], [1.613, 9.5, 20.055], [9.203, 7.842, 23.329], [10.352, 2.591, 23.75], [10.673, 0.842, 21.935], [4.196, 9.799, 20.186], [7.239, 6.748, 17.694], [5.099, 2.59, 23.754], [1.799, 1.683, 17.797], [2.132, 7.104, 17.689], [2.672, 0.644, 19.566], [7.909, 6.093, 23.702], [9.399, 2.684, 20.196], [9.17, 5.929, 19.643], [2.701, 7.842, 21.745], [1.289, 9.592, 22.225], [9.204, 0.842, 23.33], [2.295, 5.972, 15.181], [7.64, 2.943, 13.227], [3.294, 0.563, 15.781], [9.863, 3.98, 13.661], [0.569, 4.348, 15.559], [5.896, 8.272, 14.29], [8.637, 10.118, 16.47], [2.763, 3.11, 15.117], [6.664, 5.979, 20.107], [4.341, 1.29, 18.5], [3.291, 1.251, 13.551], [3.665, 4.134, 18.017], [8.116, 1.831, 15.392], [2.249, 7.621, 12.211], [2.746, 3.916, 10.303], [4.377, 4.74, 14.675], [2.86, 1.746, 11.336]]}, "notes_on_the_results": {"known_limit": "Where our DFT code holds a lanthanide's 4f shell in the core, it uses pslibrary's PAW files with an added f projector. That projector was set by agreement with VASP, so a repeat in VASP isn't wholly independent. "}, "run_times": ["melt and quench of 2 cells with the learned potential PET-MAD, 64 runs (161 atoms): 1,930 to 5,712 s each on 4 vCPUs (AMD EPYC, Intel Xeon).", "r²SCAN relaxation in our DFT code, 128 runs (161 atoms): 146 to 1,354 s each on 16 vCPUs (AMD EPYC, Intel Xeon).", "HSE06 single point in our DFT code, 4 runs (161 atoms): 535 to 1,103 s each on 16 vCPUs (AMD EPYC, Intel Xeon)."]}